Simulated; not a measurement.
{"formula": "KLiSnS2", "space_group": "C2/m", "property": "band gap", "method": {"name": "HSE06, without phonons or spin–orbit coupling, but for the values that name the coupling", "program": "dft", "known_error": "In our tests on 150 semiconductors to which it gave 1 to 4 eV, HSE06 missed the measured gap by 0.3 eV on average, and was up to about 1 eV too narrow in ionic ones."}, "notes": ["The change that spin–orbit coupling makes to the gap is from HSE06 made self-consistent with it.", "Coordinates of k are in the reciprocal axes of the conventional cell."], "values": {"band_gap_eV": 2.43, "gap_type": "direct", "valence_top_at": "zone-boundary point k = (1, 0, 0)", "conduction_bottom_at": "zone-boundary point k = (1, 0, 0)", "least_direct_gap_eV": 2.43, "band_gap_with_spin_orbit_eV": 2.42, "least_direct_gap_with_spin_orbit_eV": 2.42}, "structure": {"cell": {"a": 15.078, "b": 3.968, "c": 8.755, "beta": 100.57}, "sites": [["K", "4i", 0.1608, 0, 0.2829], ["Li", "4i", 0.2005, 0, 0.9177], ["Sn", "4i", 0.4403, 0, 0.2821], ["S", "4i", 0.1564, 0, 0.6391], ["S", "4i", 0.3627, 0, 1.0029]], "relaxed_in": "r²SCAN+rVV10", "starting_structure": "a calculated one from the Alexandria database"}, "ground_state": {"method": "r²SCAN+rVV10", "program": "dft", "energy_above_hull_meV_per_atom": 34, "band_gap_eV": 2.01, "band_gap_with_spin_orbit_eV": 2.0, "magnetic_order": "none"}, "run_times": {"this_property": ["HSE06 single point with band energies, 2 runs (10 atoms): 9 s (25 k-points, bands at 1 k-point) and 13 s (36 k-points, bands at 4 k-points) on 16 vCPUs (AMD EPYC).", "HSE06+SOC single point with band energies (10 atoms, 25 k-points, bands at 1 k-point): 44 s on 16 vCPUs (Intel Xeon).", "Together these used 18 vCPU-minutes."]}}